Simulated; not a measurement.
{"material": "amorphous SiO₂/largely crystalline HfO₂ with an oxide layer of Ta, at 3.6×10¹⁴ cations/cm²", "family": "thinner and thicker dipole layers between amorphous silica and largely crystalline hafnia", "design": {"dopant": "Ta", "codopant": null, "share": 50, "cations": 4}, "added_cations_1e14_per_cm2": {"Ta": 3.63}, "method": "Learned potentials made this structure. NEP89 quenched the two films, and PET-MAD relaxed them, and then, with every mass set to 25 u, melted the middle of the stack at 5000 K, held it at 3200 K for 4.5 ps, cooled it to 1400 K in 9 ps and then to 100 K, and relaxed it. r²SCAN at 500 eV (PAW, Γ point, dipole correction) then relaxed it for up to 12 steps, towards 0.12 eV/Å. Atoms tagged 0 stayed where the potentials put them, and those tagged 2 moved as one body. The undoped stacks' and crystalline oxides' values were calculated beforehand in the DFT code, with the same PAW files. A threshold shift is the vacuum step of a blank, which is the same stack with a layer of HfO₂, less this stack's. The blank's layer has as many cations as this one. What HSE06 adds to the blank is taken from a blank with eight. No cell was tested for whether bonds still join the silica to the hafnia.", "check_against_measurements": "At this dose the method failed its check. With La, Al and Y, mean shifts from the blank were 0.165 V off, where predicting no shift gives 0.166, though the three came out in the measured order. From the stack with no layer, which wasn't the check's zero, they were 0.05 V off. The measured values were interpolated or scaled from other doses, and the other elements and quantities are unchecked at this one. Measured with Ta alone, in other stacks: about +0.1 V from a cap of unknown dose (Sato et al., VLSI Symposium 2008).", "limits": "There is no silicon channel, gate metal or fixed charge, and the layer was put at the interface by hand. The potentials have no explicit long-range electrostatics. PET-MAD's energies favour large dipoles more than r²SCAN's do, so it probably exaggerates differences between layers. The slab's free faces can set its gap. The melt's height is fixed by an assumed volume for each oxide, which the added thickness mostly repeats.", "note": "This is one small glass. Its step scatters from glass to glass by 0.6 to 1.2 V, depending on the layer, so only the mean of many is a prediction. A state's shares are as the DFT code divides it among the atoms, and another division would give other shares.", "zero_of_the_shifts": "The blank only adds HfO₂ to HfO₂, which should shift nothing, yet its vacuum step lies 0.21 ± 0.05 V from that of the stack with no layer, for an unknown cause. So the zero of these shifts is unsure by about that much, and those from the blank were mostly more negative than the measured ones.", "threshold_shift_of_all_cells_V": {"mean": -0.264, "standard_error": 0.068, "cells": 128, "mean_from_the_stack_with_no_layer": -0.051}, "r2SCAN": {"vacuum_step_hafnia_less_silica_eV": -1.194, "slab_gap_eV": 3.88, "highest_filled_state_shares": {"O": 0.95, "Si": 0.0, "Hf": 0.05, "Ta": 0.0}, "lowest_empty_state_shares": {"O": 0.38, "Si": 0.0, "Hf": 0.6, "Ta": 0.01}, "threshold_shift_V": -0.796, "largest_force_left_eV_per_angstrom": 0.118, "dopants": {"Ta": {"effective_coordination_number": 5.18, "oxygen_bond_angstrom": 1.966, "share_of_its_oxygens_on_Si": 0.32, "share_of_its_oxygens_on_Hf": 0.68}}, "Si_O_Si_bridges": 43, "oxygens_on_one_Si": 10, "O_O_bonds": 0}, "structure_from_the_learned_potentials": {"cell_angstrom": [10.5, 10.5, 28.0], "elements": "O O O Si O O O Si Si Si O O O O Si O O O O O O O O O O Si Si O O O Si Si O Si O O Si O O O Si Si Si O Si O O Si O O O O O O O O Si O Si O O Si Si O Si O Si Si O Si O O O Hf O O Hf O O Hf O O O Hf O O Hf Hf Hf O O Hf Hf O O O Hf Hf O O O O O O O Hf O Hf Hf Hf O O O O O O O Hf O O Hf O O Hf O Hf O O O Hf Hf O Hf O O O O O O O O Hf Hf O Ta O O O O Ta O O Ta Ta O O O O", "tags": "10011101101011011000001010011010111000100000101001110010001011000011011122122111111212222111221121222212211112121222111122112111111121211222212111111111111111", "positions_angstrom": [[9.717, 9.209, 12.767], [8.244, 7.063, 5.038], [1.873, 1.411, 6.857], [3.168, 4.167, 11.946], [2.677, 5.653, 12.39], [2.336, 6.37, 10.047], [1.326, 9.439, 7.126], [7.299, 6.29, 10.801], [9.782, 2.688, 9.503], [7.905, 9.722, 8.333], [6.74, 2.314, 12.256], [9.821, 8.393, 6.316], [8.577, 7.059, 11.383], [7.852, 3.058, 16.434], [4.308, 3.884, 6.246], [2.067, 3.056, 12.379], [5.845, 3.134, 9.811], [9.495, 9.501, 8.662], [7.973, 9.884, 5.122], [5.726, 4.216, 5.522], [7.394, 2.097, 5.39], [3.8, 10.243, 7.351], [5.438, 10.098, 14.248], [7.485, 3.846, 7.439], [7.413, 5.881, 9.235], [7.238, 3.66, 5.826], [0.405, 1.994, 6.606], [0.39, 2.157, 10.582], [7.108, 4.739, 11.505], [1.698, 5.361, 7.593], [6.153, 9.13, 10.891], [2.68, 9.256, 7.974], [3.419, 3.964, 10.342], [3.038, 9.706, 10.981], [8.314, 2.356, 10.191], [7.784, 0.582, 7.452], [1.443, 4.853, 6.062], [3.001, 4.612, 5.552], [4.564, 4.011, 12.696], [8.394, 4.509, 5.048], [8.338, 4.94, 8.297], [3.43, 1.327, 7.246], [1.965, 6.646, 8.532], [0.536, 7.417, 8.589], [9.646, 7.622, 12.472], [4.382, 4.26, 7.85], [9.513, 4.286, 9.249], [0.031, 8.687, 7.718], [7.431, 8.528, 7.294], [2.372, 9.632, 9.51], [4.65, 9.712, 10.857], [6.928, 9.966, 12.047], [0.649, 3.451, 5.969], [0.347, 5.81, 5.259], [6.922, 9.639, 9.567], [4.195, 2.248, 6.159], [9.213, 5.822, 5.574], [9.158, 5.789, 7.201], [7.041, 3.106, 10.874], [9.852, 1.128, 5.726], [2.698, 8.352, 11.808], [1.299, 1.712, 11.902], [8.248, 0.815, 5.898], [3.086, 7.684, 7.913], [8.273, 8.459, 5.879], [10.147, 2.132, 8.001], [2.058, 6.883, 11.558], [4.358, 3.341, 9.198], [3.798, 1.894, 8.718], [8.832, 3.041, 15.092], [2.43, 0.574, 11.589], [6.147, 7.465, 10.981], [9.269, 0.987, 20.687], [5.346, 9.824, 21.388], [2.268, 6.191, 19.23], [4.072, 2.681, 22.585], [5.545, 6.145, 21.075], [0.768, 9.275, 15.002], [9.694, 7.839, 20.401], [3.66, 4.448, 18.485], [9.554, 7.796, 16.632], [10.17, 6.074, 18.828], [2.01, 0.601, 16.906], [2.965, 7.707, 22.331], [5.984, 0.476, 16.782], [1.177, 4.357, 20.892], [5.439, 2.611, 21.045], [7.899, 0.945, 22.223], [0.508, 6.354, 20.875], [10.391, 2.918, 15.411], [1.768, 7.749, 16.998], [5.854, 2.529, 16.698], [2.725, 4.36, 22.194], [3.526, 9.662, 22.78], [8.982, 3.796, 20.394], [7.468, 6.653, 20.03], [0.107, 2.556, 21.152], [3.082, 0.778, 18.725], [6.144, 8.093, 21.876], [6.994, 5.932, 22.572], [3.931, 4.264, 20.549], [6.46, 4.33, 20.668], [6.854, 7.101, 15.391], [8.859, 9.466, 22.185], [1.271, 8.302, 21.422], [1.07, 5.89, 17.434], [5.716, 4.243, 17.906], [6.844, 0.038, 18.664], [8.038, 3.896, 18.533], [8.12, 7.566, 21.746], [1.541, 1.902, 19.138], [9.268, 2.614, 22.704], [7.785, 5.838, 17.426], [1.594, 2.69, 22.757], [1.696, 6.116, 22.636], [1.249, 0.698, 21.216], [5.058, 9.84, 19.161], [8.598, 7.69, 18.637], [8.541, 1.669, 14.182], [5.043, 6.311, 18.965], [10.356, 9.795, 20.623], [3.999, 7.734, 20.673], [1.851, 3.994, 17.483], [6.219, 3.918, 13.696], [6.283, 0.002, 22.962], [5.67, 6.048, 16.822], [2.364, 9.402, 18.71], [0.43, 1.1, 13.136], [6.91, 2.178, 18.598], [3.542, 7.693, 18.478], [6.246, 9.089, 15.842], [10.233, 9.473, 18.562], [8.031, 4.258, 22.07], [10.225, 5.327, 16.052], [6.562, 0.883, 20.658], [10.064, 0.425, 16.283], [7.803, 9.239, 19.862], [6.793, 2.697, 22.553], [9.424, 5.99, 22.082], [3.949, 0.885, 20.709], [4.15, 5.973, 22.594], [0.681, 2.318, 17.15], [2.824, 1.081, 22.356], [4.098, 2.381, 17.942], [9.96, 10.433, 14.31], [0.513, 7.013, 11.914], [5.948, 2.139, 14.61], [7.957, 9.877, 14.63], [4.836, 8.058, 16.847], [6.832, 0.6, 13.576], [7.439, 8.964, 17.452], [8.212, 4.364, 14.318], [8.806, 6.436, 15.617], [0.879, 9.501, 16.998], [9.266, 6.947, 13.887], [9.704, 2.957, 18.191], [5.53, 4.534, 15.441], [3.568, 5.85, 17.041]]}, "structure_after_r2SCAN": {"cell_angstrom": [10.5, 10.5, 28.0], "elements": "O O O Si O O O Si Si Si O O O O Si O O O O O O O O O O Si Si O O O Si Si O Si O O Si O O O Si Si Si O Si O O Si O O O O O O O O Si O Si O O Si Si O Si O Si Si O Si O O O Hf O O Hf O O Hf O O O Hf O O Hf Hf Hf O O Hf Hf O O O Hf Hf O O O O O O O Hf O Hf Hf Hf O O O O O O O Hf O O Hf O O Hf O Hf O O O Hf Hf O Hf O O O O O O O O Hf Hf O Ta O O O O Ta O O Ta Ta O O O O", "tags": "10011101101011011000001010011010111000100000101001110010001011000011011122122111111212222111221121222212211112121222111122112111111121211222212111111111111111", "positions_angstrom": [[9.718, 9.091, 12.726], [8.244, 7.063, 5.038], [1.873, 1.411, 6.857], [3.161, 4.117, 11.959], [2.687, 5.615, 12.384], [2.374, 6.358, 10.033], [1.326, 9.439, 7.126], [7.265, 6.234, 10.787], [9.782, 2.681, 9.502], [7.905, 9.722, 8.333], [6.742, 2.218, 12.217], [9.821, 8.393, 6.316], [8.543, 6.982, 11.381], [7.862, 2.855, 16.384], [4.308, 3.884, 6.246], [2.04, 3.022, 12.387], [5.842, 3.097, 9.786], [9.495, 9.501, 8.662], [7.973, 9.884, 5.122], [5.726, 4.216, 5.522], [7.394, 2.097, 5.39], [3.8, 10.243, 7.351], [5.462, 9.883, 14.205], [7.485, 3.846, 7.439], [7.395, 5.871, 9.216], [7.238, 3.66, 5.826], [0.405, 1.994, 6.606], [0.38, 2.138, 10.584], [7.088, 4.676, 11.475], [1.698, 5.361, 7.593], [6.132, 9.068, 10.854], [2.68, 9.256, 7.974], [3.42, 3.938, 10.353], [3.026, 9.674, 10.981], [8.31, 2.329, 10.156], [7.784, 0.582, 7.452], [1.443, 4.853, 6.062], [3.001, 4.612, 5.552], [4.548, 3.923, 12.715], [8.394, 4.509, 5.048], [8.338, 4.94, 8.297], [3.43, 1.327, 7.246], [1.965, 6.646, 8.532], [0.536, 7.417, 8.589], [9.652, 7.504, 12.442], [4.382, 4.26, 7.85], [9.507, 4.283, 9.257], [0.031, 8.687, 7.718], [7.431, 8.528, 7.294], [2.36, 9.61, 9.511], [4.637, 9.666, 10.846], [6.948, 9.86, 12.003], [0.649, 3.451, 5.969], [0.347, 5.81, 5.259], [6.896, 9.604, 9.541], [4.195, 2.248, 6.159], [9.213, 5.822, 5.574], [9.158, 5.789, 7.201], [7.029, 3.044, 10.852], [9.852, 1.128, 5.726], [2.671, 8.326, 11.816], [1.29, 1.669, 11.896], [8.248, 0.815, 5.898], [3.086, 7.684, 7.913], [8.273, 8.459, 5.879], [10.147, 2.132, 8.001], [2.069, 6.843, 11.544], [4.356, 3.334, 9.198], [3.798, 1.894, 8.718], [8.855, 2.859, 15.057], [2.446, 0.559, 11.572], [6.113, 7.408, 10.954], [9.328, 0.694, 20.601], [5.405, 9.531, 21.302], [2.306, 5.921, 19.156], [4.131, 2.388, 22.499], [5.604, 5.852, 20.989], [0.787, 9.096, 14.929], [9.749, 7.558, 20.309], [3.671, 4.18, 18.414], [9.606, 7.544, 16.561], [10.207, 5.784, 18.736], [2.041, 0.341, 16.844], [3.024, 7.414, 22.245], [6.032, 0.228, 16.719], [1.236, 4.064, 20.806], [5.498, 2.318, 20.959], [7.958, 0.652, 22.137], [0.567, 6.061, 20.789], [10.414, 2.686, 15.361], [1.816, 7.499, 16.916], [5.876, 2.282, 16.654], [2.784, 4.067, 22.108], [3.585, 9.369, 22.694], [9.041, 3.508, 20.317], [7.536, 6.327, 19.946], [0.166, 2.263, 21.066], [3.127, 0.509, 18.653], [6.204, 7.8, 21.79], [7.053, 5.639, 22.486], [3.99, 3.972, 20.463], [6.519, 4.037, 20.582], [6.879, 6.858, 15.31], [8.918, 9.173, 22.099], [1.33, 8.009, 21.336], [1.109, 5.633, 17.338], [5.749, 3.991, 17.868], [6.889, -0.24, 18.584], [8.05, 3.65, 18.492], [8.179, 7.273, 21.66], [1.594, 1.654, 19.079], [9.327, 2.322, 22.618], [7.824, 5.596, 17.338], [1.653, 2.397, 22.671], [1.755, 5.823, 22.55], [1.308, 0.406, 21.13], [5.092, 9.568, 19.061], [8.632, 7.408, 18.562], [8.542, 1.504, 14.136], [5.097, 6.067, 18.878], [10.416, 9.502, 20.537], [4.058, 7.442, 20.587], [1.868, 3.737, 17.4], [6.216, 3.755, 13.678], [6.342, -0.291, 22.876], [5.7, 5.805, 16.775], [2.383, 9.142, 18.639], [0.435, 0.993, 13.104], [6.935, 1.918, 18.546], [3.58, 7.436, 18.407], [6.275, 8.836, 15.768], [10.268, 9.224, 18.485], [8.09, 3.965, 21.984], [10.257, 5.077, 15.965], [6.621, 0.59, 20.572], [10.078, 0.206, 16.253], [7.803, 8.919, 19.792], [6.852, 2.404, 22.467], [9.483, 5.698, 21.996], [4.008, 0.592, 20.623], [4.209, 5.68, 22.508], [0.693, 2.057, 17.102], [2.884, 0.788, 22.27], [4.12, 2.119, 17.854], [9.98, 10.288, 14.27], [0.507, 6.922, 11.833], [5.944, 1.949, 14.56], [7.983, 9.714, 14.591], [4.877, 7.806, 16.782], [6.838, 0.436, 13.562], [7.489, 8.705, 17.36], [8.229, 4.19, 14.294], [8.836, 6.191, 15.544], [0.916, 9.24, 16.928], [9.32, 6.787, 13.843], [9.706, 2.674, 18.118], [5.524, 4.286, 15.427], [3.59, 5.599, 16.986]]}, "run_times": ["melt and quench of 2 cells with the learned potential PET-MAD, 64 runs (158 atoms): 1,997 to 5,531 s each on 4 vCPUs (AMD EPYC, Intel Xeon).", "r²SCAN relaxation, 128 runs (158 atoms): 118 to 1,079 s each on 16 vCPUs (AMD EPYC, Intel Xeon).", "HSE06 single point, 4 runs (158 atoms): 459 to 984 s each on 16 vCPUs (AMD EPYC, Intel Xeon)."]}